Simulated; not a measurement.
{"formula": "SrNiAl3", "space_group": "Pnma", "property": "relaxed structure and formation energy", "method": {"name": "r²SCAN", "program": "dft", "known_error": "On alloys and other crystals with few anions or none in our tests, it missed measured formation enthalpies by 0.05 eV per atom and volumes by 1.5% on average. Its competing phases and elements may have used any of our builds. Put on one zero, their energies agreed within 0.13 meV per atom in nine of ten, but about one magnetic run in fifty ended in another state."}, "notes": ["A learned potential took the relaxation's first steps, and DFT finished it. No distortion of lower symmetry was looked for, except any that an order of spins or orbitals brings, so the crystal may be unstable against one.", "The hull is built from a list of measured and predicted phases of these elements, in the same method. Most of those were relaxed by a learned potential and then loosely by DFT, which in a few left the potential's cell as it was.", "In our tests the cohesive energies of 22 transition metals missed by 0.4 eV per atom on average, and a compound carries its elements' errors in proportion.", "The states at the Fermi level are averaged over about 0.1 eV.", "A label such as Al1 counts that element's sites, in the structure's order.", "The formation energy is relative to fcc Sr (ferromagnetic in r²SCAN, unlike the real metal; the moments lower that metal by about 8 meV per Sr atom), ferromagnetic fcc Ni and fcc Al.", "Our list of phases has no other structure of this formula, so none was compared."], "values": {"formation_energy_eV_per_atom": -0.402, "energy_above_hull_meV_per_atom": 64, "cohesive_energy_eV_per_atom": 3.85, "band_gap_eV": 0.0, "states_at_fermi_level_per_eV_per_atom": 0.38, "unenhanced_sommerfeld_coefficient_mJ_per_K2_per_mol_of_atoms": 0.89, "density_g_per_cm3": 3.97, "volume_Å3_per_atom": 19.03, "magnetic_order": "none", "dimensions_of_bonding": 3, "is_polar": false, "nearest_neighbours_Å": {"Ni–Al": 2.36, "Sr–Al": 3.17}, "neighbours": {"Sr": "11 Al at 3.17 to 3.74 Å, 2 Ni at 3.18 Å and 2 Sr at 3.59 Å", "Ni": "7 Al at 2.36 to 2.54 Å and 2 Sr at 3.18 Å", "Al1": "3 Ni at 2.54 Å, 6 Al at 2.63 to 3.04 Å and 3 Sr (2 at 3.17 and 1 at 3.24 Å) [distorted cuboctahedron]", "Al2": "2 Ni at 2.51 Å, 6 Al at 2.63 to 3.04 Å and 4 Sr (2 at 3.26, 1 at 3.40 and 1 at 3.74 Å)", "Al3": "2 Ni at 2.36 and 2.45 Å (168° apart), 6 Al (2 at 2.88, 2 at 2.99 and 2 at 3.00 Å) and 4 Sr (1 at 3.36, 2 at 3.39 and 1 at 3.52 Å) [distorted cuboctahedron]"}, "lowest_mixture_of_other_formulas": [{"formula": "Ni2Al3", "space_group": "P-3m1", "share_of_atoms": 0.5, "formation_energy_eV_per_atom": -0.64, "structure_is_from": "the Materials Project"}, {"formula": "Sr7Al10", "space_group": "R-3m", "share_of_atoms": 0.425, "formation_energy_eV_per_atom": -0.29, "structure_is_by_analogy": true}, {"formula": "SrAl2", "space_group": "Imma", "share_of_atoms": 0.075, "formation_energy_eV_per_atom": -0.3, "structure_is_from": "the Materials Project"}], "energy_above_that_mixture_meV_per_atom": 64}, "structure": {"cell": {"a": 8.281, "b": 4.129, "c": 11.13}, "sites": [["Sr", "4c", 0.1774, 0.25, 0.0058], ["Ni", "4c", 0.1092, 0.25, 0.3574], ["Al", "4c", 0.0504, 0.25, 0.5813], ["Al", "4c", 0.3568, 0.25, 0.731], ["Al", "4c", 0.3798, 0.25, 0.2679]], "relaxed_in": "r²SCAN", "before_relaxation": {"source": "a calculated one from the Alexandria database", "space_group": "Pnma", "cell": {"a": 8.327, "b": 4.139, "c": 11.215}, "sites": [["Sr", "4c", 0.1784, 0.25, 0.007], ["Ni", "4c", 0.109, 0.25, 0.3575], ["Al", "4c", 0.0511, 0.25, 0.5813], ["Al", "4c", 0.3567, 0.25, 0.7303], ["Al", "4c", 0.3808, 0.25, 0.2701]]}}, "notes_on_the_results": {"notes": ["No lower state came from starting with parallel or opposed spins."]}, "run_times": {"relaxation_and_ground_state": ["The learned potential PET-OMat, first guess at the structure, which DFT may not use (20 atoms): 8 s on 4 vCPUs (AMD EPYC).", "r²SCAN single point, 2 runs (20 atoms): 18 s (30 k-points, spin-polarised) and 19 s (108 k-points, light settings) on 4 vCPUs.", "r²SCAN single point, 9 runs: from 9 s (20 atoms, 240 k-points) to 28 s (40 atoms, 54 k-points, spin-polarised, light settings) on 16 vCPUs (AMD EPYC), summing to 2.3 min.", "r²SCAN relaxation, 2 runs (20 atoms): 11 s (120 k-points, 5 steps) and 22 s (240 k-points, 4 steps) on 16 vCPUs (AMD EPYC).", "r²SCAN single point with band energies (20 atoms, 120 k-points, bands at 138 k-points): 14 s on 16 vCPUs (AMD EPYC).", "Together these used 52 vCPU-minutes."]}}